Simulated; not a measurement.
{"formula": "C12H10N2O5Pb", "space_group": "Cc", "property": "electric field gradients and quadrupole couplings", "method": {"name": "r²SCAN+rVV10", "program": "dft", "known_error": "In our tests on 74 crystals, 83 quadrupole couplings of various elements lay typically 10% from the measured ones, and within 25% four times in five, though small ones can be far off."}, "notes": ["The gradients are for atoms at rest. Vzz is the tensor's principal value of largest size. A coupling is the size of eQVzz/h, for the isotope's tabulated quadrupole moment Q (Stone, IAEA, INDC(NDS)-0833, 2021). A site's number counts its element's sites in the structure's order.", "Spin–orbit coupling is left out, which can move the gradients at and beside Pb. In our tests it moved some heavy elements' by next to nothing, and Bi's in Bi₂Se₃ by over half.", "We haven't compared a gradient at Pb with measurement, so the known error doesn't cover it.", "Our tests had no ²H, and no ¹⁴N in a molecule. Where water or a CH₃, NH₃ or NH₄ group turns, a measured coupling is an average, and can be far smaller.", "The remaining notes are on the crystal's structure and ground state.", "The gap in r²SCAN+rVV10 is typically 20 to 30% too narrow, by our tests."], "caution": "Some of these results are doubtful; see the notes after them.", "structure": {"cell": {"a": 10.521, "b": 18.333, "c": 7.085, "beta": 111.18}, "sites": [["N", "4a", 0, 0.0209, 0], ["N", "4a", -0.0217, 0.3271, 0.5323], ["H", "4a", 0.018, 0.1331, 1.003], ["H", "4a", 0.0233, 0.2685, 0.7965], ["H", "4a", 0.0787, 0.2905, 0.1437], ["H", "4a", 0.1435, 0.0199, 0.702], ["H", "4a", 0.1647, 0.1766, 0.7078], ["H", "4a", 0.2297, 0.0787, 0.6473], ["H", "4a", 0.2306, 0.4217, 0.7109], ["H", "4a", 0.2899, 0.3463, 0.2343], ["H", "4a", 0.4654, 0.4103, 0.9709], ["H", "4a", 0.4453, 0.1208, 0.7603], ["Pb", "4a", 0.3646, 0.0718, 0.165], ["C", "4a", -0.0065, 0.3329, 0.3536], ["C", "4a", 0.038, 0.2712, 0.653], ["C", "4a", 0.0682, 0.2832, 0.2888], ["C", "4a", 0.1036, 0.4532, 0.0427], ["C", "4a", 0.1168, 0.2198, 0.6021], ["C", "4a", 0.1328, 0.2258, 0.4158], ["C", "4a", 0.2182, 0.1729, 0.3497], ["C", "4a", 0.2416, 0.4613, 0.2056], ["C", "4a", 0.2919, 0.4695, 0.772], ["C", "4a", 0.324, 0.401, 0.287], ["C", "4a", 0.4219, 0.4635, 0.917], ["C", "4a", 0.4512, 0.4125, 0.4349], ["O", "4a", 0.0244, 0.4927, 0.5022], ["O", "4a", 0.0751, 0.3932, 0.9492], ["O", "4a", 0.2206, 0.0535, 0.7649], ["O", "4a", 0.2495, 0.1905, 0.2001], ["O", "4a", 0.2535, 0.1134, 0.4437]], "relaxed_in": "r²SCAN+rVV10", "starting_structure": "a measured one from the Crystallography Open Database"}, "values": {"sites": {"N1": {"Vzz_1e21_V_per_m2": -9.03, "asymmetry": 0.31, "Vzz_axis": "at 59° to its shortest bond (to C)", "isotope": "14N", "quadrupole_coupling_size_MHz": 4.47, "highest_NQR_line_MHz": 3.7}, "N2": {"Vzz_1e21_V_per_m2": -7.74, "asymmetry": 0.29, "Vzz_axis": "at 59° to its shortest bond (to C)", "isotope": "14N", "quadrupole_coupling_size_MHz": 3.83, "highest_NQR_line_MHz": 3.15}, "H1": {"Vzz_1e21_V_per_m2": 2.78, "asymmetry": 0.08, "isotope": "2H", "quadrupole_coupling_size_MHz": 0.192, "highest_NQR_line_MHz": 0.148}, "H2": {"Vzz_1e21_V_per_m2": 2.85, "asymmetry": 0.08, "isotope": "2H", "quadrupole_coupling_size_MHz": 0.197, "highest_NQR_line_MHz": 0.152}, "H3": {"Vzz_1e21_V_per_m2": 2.83, "asymmetry": 0.02, "isotope": "2H", "quadrupole_coupling_size_MHz": 0.196, "highest_NQR_line_MHz": 0.148}, "H4": {"Vzz_1e21_V_per_m2": 3.2, "asymmetry": 0.1, "isotope": "2H", "quadrupole_coupling_size_MHz": 0.221, "highest_NQR_line_MHz": 0.171}, "H5": {"Vzz_1e21_V_per_m2": 2.81, "asymmetry": 0.06, "isotope": "2H", "quadrupole_coupling_size_MHz": 0.194, "highest_NQR_line_MHz": 0.148}, "H6": {"Vzz_1e21_V_per_m2": 3.11, "asymmetry": 0.11, "isotope": "2H", "quadrupole_coupling_size_MHz": 0.215, "highest_NQR_line_MHz": 0.167}, "H7": {"Vzz_1e21_V_per_m2": 2.86, "asymmetry": 0.05, "isotope": "2H", "quadrupole_coupling_size_MHz": 0.198, "highest_NQR_line_MHz": 0.151}, "H8": {"Vzz_1e21_V_per_m2": 2.82, "asymmetry": 0.05, "isotope": "2H", "quadrupole_coupling_size_MHz": 0.195, "highest_NQR_line_MHz": 0.148}, "H9": {"Vzz_1e21_V_per_m2": 2.79, "asymmetry": 0.08, "isotope": "2H", "quadrupole_coupling_size_MHz": 0.193, "highest_NQR_line_MHz": 0.148}, "H10": {"Vzz_1e21_V_per_m2": 2.81, "asymmetry": 0.08, "isotope": "2H", "quadrupole_coupling_size_MHz": 0.194, "highest_NQR_line_MHz": 0.149}, "Pb": {"Vzz_1e21_V_per_m2": -11.8, "asymmetry": 0.33}, "C1": {"Vzz_1e21_V_per_m2": 3.23, "asymmetry": 0.75}, "C2": {"Vzz_1e21_V_per_m2": 3.14, "asymmetry": 0.74}, "C3": {"Vzz_1e21_V_per_m2": 3.39, "asymmetry": 0.11}, "C4": {"Vzz_1e21_V_per_m2": 3.68, "asymmetry": 0.25}, "C5": {"Vzz_1e21_V_per_m2": 3.22, "asymmetry": 0.08}, "C6": {"Vzz_1e21_V_per_m2": 3.36, "asymmetry": 0.34}, "C7": {"Vzz_1e21_V_per_m2": 3.64, "asymmetry": 0.21}, "C8": {"Vzz_1e21_V_per_m2": 3.27, "asymmetry": 0.33}, "C9": {"Vzz_1e21_V_per_m2": 3.25, "asymmetry": 0.04}, "C10": {"Vzz_1e21_V_per_m2": 3.24, "asymmetry": 0.06}, "C11": {"Vzz_1e21_V_per_m2": 3.01, "asymmetry": 0.61}, "C12": {"Vzz_1e21_V_per_m2": 2.93, "asymmetry": 0.68}, "O1": {"Vzz_1e21_V_per_m2": -12.7, "asymmetry": 0.5, "isotope": "17O", "quadrupole_coupling_size_MHz": 7.88, "highest_NQR_line_MHz": 2.26}, "O2": {"Vzz_1e21_V_per_m2": -10.8, "asymmetry": 0.65, "isotope": "17O", "quadrupole_coupling_size_MHz": 6.71, "highest_NQR_line_MHz": 1.88}, "O3": {"Vzz_1e21_V_per_m2": -12.4, "asymmetry": 0.8, "isotope": "17O", "quadrupole_coupling_size_MHz": 7.66, "highest_NQR_line_MHz": 2.09}, "O4": {"Vzz_1e21_V_per_m2": -11.4, "asymmetry": 0.55, "isotope": "17O", "quadrupole_coupling_size_MHz": 7.06, "highest_NQR_line_MHz": 2.01}, "O5": {"Vzz_1e21_V_per_m2": -11.4, "asymmetry": 0.67, "isotope": "17O", "quadrupole_coupling_size_MHz": 7.08, "highest_NQR_line_MHz": 1.98}}}, "ground_state": {"method": "r²SCAN+rVV10", "program": "dft", "energy_above_hull_meV_per_atom": 186, "magnetic_order": "none"}, "notes_on_the_results": {"notes": ["By Löwdin's projections, N1's p orbital along the axis of Vzz holds 1.58 electrons, and the two across it 1.16 each on average; N2's p orbital along the axis of Vzz holds 1.53 electrons, and the two across it 1.17 each on average. These counts move charge from anions to cations, so they compare only between sites with like neighbours, and to about 0.03 electron. In our tests such counts followed large changes of a gradient, but not always those of about 10%.", "Where the asymmetry is near 1, Vzz's sign and axis say little."]}, "run_times": {"this_property": ["r²SCAN+rVV10 single point with electric field gradients (60 atoms, 60 k-points): 41 s on 16 vCPUs (AMD EPYC).", "r²SCAN+rVV10 single point (60 atoms, 60 k-points): 65 s on 16 vCPUs (AMD EPYC).", "Together these used 28 vCPU-minutes."]}}